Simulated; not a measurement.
{"formula": "V4NiRh4", "space_group": "I4/mmm", "property": "orbital make-up of the electronic states", "method": {"name": "r²SCAN, with Löwdin's projections of the states", "program": "our DFT code", "known_error": "In our tests on 61 crystals, our DFT code and VASP agreed within 0.05 eV on a centre and 1 point on a share nine times in ten, but another choice of orbitals often changes a share by 10 to 60% of itself, and typically moves a centre by 0.1 eV, or by 0.3 for an early metal's d and 0.7 for a metal's p."}, "notes": ["Our DFT code projects the states on free atoms' orbitals, made orthogonal by Löwdin's method, and our own script averages over energy, so counts and shares are approximate.", "A shell's centre is the mean energy of the middle 80% of its filled states, over all its element's atoms, and its marks are the means around their 10% and 90% points. Its count includes its share of the bonds, so a formally empty shell has one too.", "Energies are from the Fermi level, and states are counted down to −12 eV, or −17 for V 3d. A shell may have gaps between its marks, so its centre is a mean and needn't be a level. Weight in a distant band can pull a mark far out, and the centre too.", "Densities of states are of both spins, and are converged to about 5%, except beside narrow peaks and in dips. Those at the Fermi level are averaged over about 0.1 eV, so beside a steep edge they take in its tail.", "The rest of the states lies in shells that aren't named, such as most elements' outer s, or in no orbital, as between the atoms. Most metals' empty p shells aren't projected on, so their neighbours' counts and shares take in part of that weight.", "The remaining notes are on the crystal's structure and ground state.", "r²SCAN can give a metal moments that are too large, or that the real one lacks, and can choose the wrong order."], "caution": "The crystal's structure or ground state is in some doubt; see the notes after the results.", "structure": {"cell": {"a": 8.128, "c": 3.588}, "sites": [["V", "8i", 0.3227, 0, 0], ["Ni", "2a", 0, 0, 0], ["Rh", "8h", 0.3362, 0.3362, 0]], "relaxed_in": "r²SCAN", "starting_structure": "a calculated one from the Alexandria database"}, "values": {"filled_shells": {"V 3d": {"electrons_per_atom": 3.8, "centre_eV": -2.13, "lower_mark_eV": -4.7, "upper_mark_eV": -0.4}, "Ni 3d": {"electrons_per_atom": 8.8, "centre_eV": -2.2, "lower_mark_eV": -4.4, "upper_mark_eV": -1.1}, "Rh 4d": {"electrons_per_atom": 8.2, "centre_eV": -3.49, "lower_mark_eV": -5.3, "upper_mark_eV": -1.3}}, "states_at_the_fermi_level_per_eV_per_atom": 1.0, "mean_states_per_eV_per_atom_in_ranges_from_the_fermi_level": {"−1.5 to 0 eV": 0.97, "−0.3 to 0 eV": 0.78, "0 to 0.3 eV": 1.24, "0 to 1.5 eV": 1.29}, "shares_at_the_fermi_level_percent": {"V 3d": 58, "Rh 4d": 30, "Ni 3d": 6, "the rest": 6}, "states_at_the_fermi_level_per_eV_per_atom_of_its_element": {"V 3d": 1.3, "Ni 3d": 0.51, "Rh 4d": 0.68}}, "ground_state": {"method": "r²SCAN", "program": "our DFT code", "energy_above_hull_meV_per_atom": 84, "magnetic_order": "antiferromagnetic"}, "notes_on_the_results": {"notes": ["Within 1.5 eV of the Fermi level the density of states, per eV and atom and averaged over about 0.1 eV, is highest (1.78) at the lower end of that range. Within 1.5 eV of the Fermi level it is lowest (0.56) at −0.65 eV.", "The remaining notes are on the crystal's structure and ground state.", "In its magnetic order, a distortion strains the crystal by up to 0.3% and shifts atoms by up to 0.01 Å, which is averaged out in the structure that is given."]}, "run_times": {"this_property": ["Our DFT code, r²SCAN single point with density of states (18 atoms, 6×6×6 k-mesh, 1,440-point k-mesh for the density of states, spin-polarised): 9.3 min on 16 vCPUs (AMD EPYC)."]}}